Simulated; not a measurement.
{"formula": "Ba2GeTe2S2", "space_group": "P2_1/m", "property": "dielectric response", "method": {"name": "r²SCAN perturbation theory for the field, and r²SCAN+rVV10 finite displacements for the vibrations, at 0 K", "program": "dft", "known_error": "In our tests against measurements, in r²SCAN, electronic permittivities of main-group and closed-shell compounds were typically 4% too high (65 crystals), and static ones under 20 were 4% off (85, mostly measured at room temperature)."}, "notes": ["In our tests on crystals that have gaps under 1.5 eV and no Pb or Bi, the electronic permittivity was up to 40% off.", "The indices and the reflectance, at normal incidence, hold well below the gap and above the vibrations, and the polarisability is by Clausius and Mossotti's relation. A single permittivity is a mean over directions, and the single index and the reflectance follow from the mean electronic permittivity. The principal indices are listed lowest first, and the birefringence is their spread.", "Tensors have x along a and y in the plane of a and b, and a Born tensor is that of the atom at its site's listed position, with a row for each direction of the field. An element's sites are numbered in the structure's order.", "The listed frequencies are harmonic, at Γ and transverse, with each degenerate set given once. Stability away from Γ wasn't calculated.", "The values leave out spin–orbit coupling.", "The remaining notes are on the crystal's structure and ground state.", "Without spin–orbit coupling, a narrow gap in r²SCAN+rVV10 of a compound of Sb, Te, Hg or Tl can be too wide as well as too narrow.", "With spin–orbit coupling a gap in r²SCAN+rVV10 is usually too narrow, so it needn't be nearer the real one than the gap without."], "caution": "Some of these results are doubtful; see the notes after them.", "structure": {"cell": {"a": 7.319, "b": 7.034, "c": 9.111, "beta": 108.2}, "sites": [["Ba", "2e", 0.2117, 0.25, 0.0529], ["Ba", "2e", 0.2097, 0.25, 0.5521], ["Ge", "2e", 0.7841, 0.25, 0.1963], ["Te", "2e", 0.6121, 0.25, 0.4032], ["Te", "2e", 0.6139, 0.25, 0.9036], ["S", "4f", 0.0144, 0.504, 0.7519]], "relaxed_in": "r²SCAN+rVV10", "starting_structure": "a calculated one from the Open Quantum Materials Database"}, "values": {"static_permittivity": 11.3, "electronic_permittivity": 5.97, "ionic_permittivity": 5.37, "refractive_index": 2.44, "principal_refractive_indices": [2.378, 2.388, 2.56], "birefringence": 0.182, "reflectance_below_the_gap": 0.176, "electronic_polarisability_Å3_per_formula_unit": 33.2, "static_permittivity_tensor": [[11.3, 0, 0.3], [0, 11.4, 0], [0.3, 0, 11.4]], "electronic_permittivity_tensor": [[5.78, 0, -0.24], [0, 5.65, 0], [-0.24, 0, 6.48]], "born_charges_e": [{"site": "Ba1", "mean": 2.54, "tensor": [[2.88, 0, -0.29], [0, 2.66, 0], [-0.07, 0, 2.09]]}, {"site": "Ba2", "mean": 2.89, "tensor": [[2.56, 0, 0.32], [0, 2.77, 0], [0.08, 0, 3.33]]}, {"site": "Ge", "mean": 2.38, "tensor": [[2.25, 0, -0.27], [0, 1.98, 0], [-0.22, 0, 2.91]]}, {"site": "Te1", "mean": -1.95, "tensor": [[-2.33, 0, 0.5], [0, -1.5, 0], [0.74, 0, -2.03]]}, {"site": "Te2", "mean": -1.81, "tensor": [[-1.55, 0, -0.25], [0, -1.43, 0], [-0.53, 0, -2.44]]}, {"site": "S", "mean": -2.03, "tensor": [[-1.9, -0.09, 0], [-0.17, -2.24, -0.08], [0, -0.02, -1.93]]}], "infrared_active_frequencies_cm-1": [46, 61, 65, 67, 76, 83, 92, 98, 106, 112, 165, 178, 182, 197, 243, 250, 370, 383], "permittivity_that_each_adds": [0.07, 0.09, 1.13, 0.3, 0.01, 0.97, 0.71, 0.2, 0.17, 0.26, 0.38, 0.0, 0.0, 0.27, 0.23, 0.36, 0.15, 0.06], "other_optical_frequencies_cm-1": [42, 51, 59, 63, 65, 74, 77, 79, 86, 87, 90, 103, 103, 166, 177, 185, 210, 235, 251, 370, 379], "highest_polar_longitudinal_frequency_cm-1": 390}, "ground_state": {"method": "r²SCAN+rVV10", "program": "dft", "energy_above_hull_meV_per_atom": 0, "magnetic_order": "none"}, "notes_on_the_results": {"notes": ["The least direct gap is only 1.30 eV in r²SCAN+rVV10, whose gaps are usually too narrow, so the electronic permittivity and the figures that grow with it may be too large. In our tests r²SCAN's ε∞ was 7% above measurement in GaAs, but 29% in Cu₂O, whose band edge has d states.", "Of the 5.37 that the ions add to the mean permittivity, 1.13 comes from the vibration at 65 cm⁻¹ (kinetic energy 54% Te and 38% Ba), 0.97 from that at 83 cm⁻¹ (50% Ba and 49% Te) and 0.71 from that at 92 cm⁻¹ (49% Ba and 42% Te). The polar vibrations' mean frequency, weighted by what each adds and taken over inverse squares, is 88 cm⁻¹.", "The lowest optical vibration's kinetic energy is 46% Te and 42% Ba, and the highest one's 79% S and 21% Ge.", "The structure's symmetry forbids piezoelectricity."]}, "run_times": {"this_property": ["r²SCAN+rVV10 finite-difference Γ-point phonons with their ground state (14 atoms, 60 k-points): 2.9 min on 16 vCPUs (Intel Xeon).", "r²SCAN DFPT permittivity and Born charges with their ground state (14 atoms, 60 k-points, further k-points of its own for the field's response): 81 s on 16 vCPUs (AMD EPYC).", "Together these used 68 vCPU-minutes."]}}